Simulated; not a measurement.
{"formula": "Sr2Au6InGa", "space_group": "C2/m", "property": "plasma frequency and Fermi velocity", "method": {"name": "r²SCAN", "program": "The DFT code and BoltzTraP2 26.3.1", "known_error": "In our tests on 28 metals, its plasma frequencies missed the measured ones by 13% in the median and were mostly too high, most of all in the magnets Fe and FeSn, at 1.7 and 2.6 times the measured."}, "notes": ["BoltzTraP2 interpolated the bands from 14672 irreducible k-points. The sums over the Fermi surface are at 300 K, without spin–orbit coupling. The plasma frequency is Drude's, unscreened. All electrons are taken to have one mean free path λ, which isn't calculated. Correlations that make electrons heavier are left out."], "values": {"plasma_frequency_eV": 4.12, "rms_fermi_velocity_1e5_m_per_s": 6.37, "resistivity_times_mean_free_path_1e-16_ohm_m2": 20.1, "lowest_plasma_frequency_eV": 2.87, "highest_plasma_frequency_eV": 4.87, "resistivity_times_mean_free_path_along_best_axis_1e-16_ohm_m2": 15.1, "resistivity_times_mean_free_path_along_worst_axis_1e-16_ohm_m2": 36.6}, "structure": {"cell": {"a": 12.876, "b": 5.647, "c": 9.011, "beta": 132.58}, "sites": [["Sr", "4i", 0.2518, 0, 0.7936], ["Au", "4i", 0.2528, 0, 0.3982], ["Au", "8j", -0.0001, 0.2508, 0.7395], ["In", "2a", 0, 0, 0], ["Ga", "2d", 0, 0.5, 0.5]], "relaxed_in": "r²SCAN", "starting_structure": "a calculated one from the Alexandria database"}, "ground_state": {"method": "r²SCAN", "program": "dft", "energy_above_hull_meV_per_atom": 90, "magnetic_order": "none"}, "notes_on_the_results": {"notes": ["The plasma frequency is 4.87 eV along c, 4.35 along b and 2.87 normal to the bc plane, with a root mean square of 4.12. On their own k-mesh, these sums have 0.39 states per eV and atom at the Fermi level.", "The resistivity times λ is 15.1 × 10⁻¹⁶ Ω m² along c, 18.1 along b and 36.6 normal to the bc plane, with a harmonic mean of 20.1."]}, "run_times": {"this_property": ["r²SCAN single point with band energies, 29 runs (10 atoms, 180 k-points): from 14 s (bands at 93 k-points) to 74 s (bands at 1,048 k-points) on 16 vCPUs, summing to 21 min.", "BoltzTraP2, band interpolation and Boltzmann transport, 4 runs (10 atoms, 6 bands): from 8 s (93 irreducible k-points) to 26 s (1,876 irreducible k-points) on 4 vCPUs (AMD EPYC), summing to 52 s.", "BoltzTraP2, band interpolation and Boltzmann transport, 2 runs (10 atoms, 6 bands): 60 s (5,116 irreducible k-points) and 9.9 min (14,672 irreducible k-points) on 32 vCPUs.", "Together these used 11 vCPU-hours."]}}